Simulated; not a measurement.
{"formula": "Ti3Zn2O", "space_group": "P4_132", "property": "surface energy and work function", "of": {"face": "(1 1 0)", "termination": "2 Ti, with 2 Zn at 0.11 Å beneath it as cut"}, "method": {"name": "r²SCAN on a slab", "program": "dft"}, "notes": ["The cut breaks 36.6 Ti–Zn (2.82 to 2.91 Å), 12.2 Ti–Ti (2.89 Å), 6.1 Ti–O (2.12 Å) and 6.1 Zn–Zn (2.51 Å) bonds per nm², for the two new faces together.", "The slab is bare and stoichiometric. A learned potential (PET-OMat) chose its cut and starting positions, from which r²SCAN relaxed it."], "caution": "Some of these results are doubtful; see the notes after them.", "values": {"surface_energy_J_per_m2": null, "work_function_eV": null}, "structure": {"cell": {"a": 6.808}, "sites": [["Ti", "12d", 0.125, 0.2084, 0.4584], ["Zn", "8c", 0.0717, 0.0717, 0.0717], ["O", "4a", 0.375, 0.375, 0.375]], "relaxed_in": "r²SCAN", "starting_structure": "a calculated one from the Alexandria database", "slab": {"atoms": 72, "thickness_A": 14.4, "surface_cell": {"a": 6.81, "b": 9.63, "gamma": 90.0}}}, "ground_state": {"method": "r²SCAN", "program": "dft", "energy_above_hull_meV_per_atom": 0, "magnetic_order": "ferromagnetic", "kind_of_order_is_decided_in_this_method": false}, "notes_on_the_results": {"notes": ["The slab, or the cell that it's set against, may not have kept the crystal's state of spins and orbitals. So its figures are unreliable, and none is given as a value.", "The remaining notes are on the crystal's structure and ground state.", "The magnetic order is undecided, since the lowest states are too close to rank with confidence. DFT often gives a metal weak moments that the real one lacks, so this one's may not be real."], "on_the_method": {"known_error": "None applies, since it gives no value."}}, "run_times": {"this_property": ["The learned potential PET-OMat, first guess at the structure, which DFT may not use (24 atoms): 11 s on 4 vCPUs (Intel Xeon).", "The learned potential PET-OMat, screening and relaxations of candidate slabs, 5 runs: from 32 s (at most 96 atoms, 1 face) to 86 s (at most 96 atoms, 5 faces) on 16 vCPUs, summing to 4.8 min.", "r²SCAN relaxation in a fixed cell, 4 runs (spin-polarised, cell with vacuum, 6 steps): from 6.2 min (72 atoms, 16 k-points) to 19 min (72 atoms, 24 k-points) on 16 vCPUs (Intel Xeon), summing to 51 min.", "r²SCAN single point, 8 runs (spin-polarised): from 2.4 min (24 atoms, 640 k-points) to 29 min (96 atoms, 36 k-points, cell with vacuum) on 16 vCPUs (Intel Xeon), summing to 66 min.", "Together these used 32 vCPU-hours.", "These runs were for 4 cuts of its faces together."]}}